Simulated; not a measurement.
{"formula": "CsHgFe2Cl8", "space_group": "C2", "property": "relaxed structure and formation energy", "method": {"name": "r²SCAN+U+rVV10 (U = 2.5 eV on Fe)", "program": "dft", "known_error": "On oxides and halides with a U in our tests, it missed measured formation enthalpies by 0.03 eV per atom and volumes by 2% on average. Its competing phases and elements may have used any of our builds. Put on one zero, their energies agreed within 0.13 meV per atom in nine of ten, but about one magnetic run in fifty ended in another state."}, "notes": ["A learned potential took the relaxation's first steps, and DFT finished it. No distortion of lower symmetry was looked for, except any that an order of spins or orbitals brings, so the crystal may be unstable against one.", "The values with spin–orbit coupling rest on a further run, with no atom moved and the spins started along c. All the others leave it out.", "The hull is built from a list of measured and predicted phases of these elements, in the same method. Most of those were relaxed by a learned potential and then loosely by DFT, which in a few left the potential's cell as it was.", "The energies of the metals with a U, and of O₂, F₂ and Cl₂, each have a shift that is fitted to measured formation enthalpies.", "The states at the Fermi level are averaged over about 0.1 eV.", "A label such as Cl1 counts that element's sites, in the structure's order.", "The formation energy is relative to bcc Cs, solid Hg, Fe's fitted energy and Cl₂'s fitted energy.", "Our list of phases has no other structure of this formula, so none was compared.", "r²SCAN+U+rVV10 can choose the wrong magnetic order, or give one to a crystal that really has none.", "With a U, an order of the d orbitals can distort a crystal far more than it really does."], "caution": "Some of these results are doubtful; see the notes after them.", "structure": {"cell": {"a": 10.064, "b": 7.333, "c": 9.693, "beta": 102.47}, "sites": [["Cs", "2a", 0, 0, 0], ["Hg", "2b", 0, 0.0033, 0.5], ["Fe", "4c", 0.096, 0.4928, 0.2864], ["Cl", "4c", 0.0381, 0.7392, 0.7114], ["Cl", "4c", 0.046, 0.2507, 0.7108], ["Cl", "4c", 0.1745, 0.4761, 0.09], ["Cl", "4c", 0.2457, 0.4807, 0.4995]], "relaxed_in": "r²SCAN+U+rVV10 (U = 2.5 eV on Fe)", "before_relaxation": {"source": "a calculated one from the Alexandria database", "space_group": "C2/m", "cell": {"a": 10.72, "b": 7.517, "c": 10.212, "beta": 99.67}, "sites": [["Cs", "2a", 0, 0, 0], ["Hg", "2c", 0, 0, 0.5], ["Fe", "4i", 0.394, 0, 0.7132], ["Cl", "4i", 0.2519, 0, 0.5252], ["Cl", "4i", 0.3144, 0, 0.8992], ["Cl", "8j", 0.0154, 0.2588, 0.7078]]}}, "values": {"formation_energy_eV_per_atom": -1.178, "energy_above_hull_meV_per_atom": 95, "band_gap_eV": 0.0, "states_at_fermi_level_per_eV_per_atom": 0.47, "unenhanced_sommerfeld_coefficient_mJ_per_K2_per_mol_of_atoms": 1.11, "density_g_per_cm3": 3.47, "volume_Å3_per_atom": 29.1, "magnetic_order": "ferromagnetic", "kind_of_order_is_decided_in_this_method": false, "net_moment_μB_per_formula_unit": 9.0, "formation_energy_with_spin_orbit_eV_per_atom": -1.175, "band_gap_with_spin_orbit_eV": 0.0, "states_at_fermi_level_with_spin_orbit_per_eV_per_atom": 0.47, "dimensions_of_bonding": 3, "is_polar": true, "nearest_neighbours_Å": {"Fe–Cl": 2.22, "Hg–Cl": 2.56, "Cs–Cl": 3.47}, "neighbours": {"Cs": "10 Cl at 3.47 to 4.24 Å [2 more Cl at 4.97 Å]", "Hg": "6 Cl (2 at 2.56, 2 at 2.70 and 2 at 2.79 Å) [HgCl₆ octahedron, angles 86 to 95°]", "Fe": "4 Cl (1 at 2.22, 1 at 2.26 and 2 at 2.28 Å) [FeCl₄ tetrahedron, angles 104 to 119°]", "Cl1 and Cl2": "1 Fe at 2.26 to 2.28 Å, 1 Hg at 2.70 to 2.79 Å (Fe–Cl–Hg 122 to 125°) and 1 Cs at 3.47 to 3.48 Å", "Cl3": "1 Fe at 2.22 Å and 3 Cs (1 at 3.57, 1 at 3.92 and 1 at 4.24 Å)", "Cl4": "1 Fe at 2.28 Å and 1 Hg at 2.56 Å (Fe–Cl–Hg 118°)"}, "lowest_mixture_of_other_formulas": [{"formula": "Cs3Fe2Cl9", "space_group": "P6_3/mmc", "share_of_atoms": 0.389, "formation_energy_eV_per_atom": -1.696, "structure_is_from": "the Materials Project"}, {"formula": "FeCl2", "space_group": "C2/m", "share_of_atoms": 0.25, "formation_energy_eV_per_atom": -1.217, "structure_is_from": "the Materials Project"}, {"formula": "HgCl2", "space_group": "Pnma", "share_of_atoms": 0.25, "formation_energy_eV_per_atom": -0.77, "structure_is_from": "the Materials Project"}, {"formula": "FeCl3", "space_group": "R-3", "share_of_atoms": 0.111, "formation_energy_eV_per_atom": -1.054, "structure_is_from": "the Materials Project"}], "energy_above_that_mixture_meV_per_atom": 95}, "notes_on_the_results": {"notes": ["The crystal's relaxation began in space group C2/m with 12 atoms in the primitive cell, and didn't keep that symmetry.", "Through its 6 Cl, Hg shares corners with 6 Fe. Through its 4 Cl, Fe shares corners with 3 Hg. That count leaves out Cs.", "The magnetic order is undecided, since the lowest states are too close to rank with confidence.", "Occupations of the d shells' natural orbitals, out of 1 for each spin, with U = 2.5 eV on Fe: Fe, majority 1.00 × 4, 0.99 and minority 0.59, 0.16, 0.15, 0.12, 0.08.", "The electrons with a U may settle in several states, and this is the lowest that a search found in this cell. The orbitals with a U have less symmetry than the starting structure, and the atoms were free to follow.", "Its Fermi level lies about 0.3 eV above a gap of about 1.1 eV, with 1 electron between them for every 12 atoms, and about 0.2 eV below a gap of about 1.2 eV, with 1 hole between them for every 12 atoms.", "The crystal comes out as a metal with its U, which suits insulators: a U favours moments, and an order of charges or orbitals that would open a gap can be missed."]}, "run_times": {"relaxation_and_ground_state": ["The learned potential PET-OMat, first guess at the structure, which DFT may not use (12 atoms): 8 s on 4 vCPUs (AMD EPYC).", "r²SCAN+U+rVV10 single point (12 atoms, 30 k-points, spin-polarised): 15 s on 4 vCPUs (AMD EPYC).", "r²SCAN+U+rVV10 single point (12 atoms, 96 k-points, light settings): 6 s on 16 vCPUs (AMD EPYC).", "r²SCAN+U+rVV10 search for the lowest filling of the orbitals, 3 runs (12 atoms, 9 k-points, spin-polarised, light settings): 31 s to 5.7 min each on 4 vCPUs, summing to 8.9 min.", "r²SCAN+U+rVV10 single point, 6 runs (12 atoms, spin-polarised): from 31 s (18 k-points, light settings) to 2.1 min (30 k-points) on 4 vCPUs, summing to 7.2 min.", "r²SCAN+U+rVV10 single point, 20 runs (spin-polarised): from 19 s (12 atoms, 72 k-points, light settings) to 4.8 min (24 atoms, 128 k-points) on 16 vCPUs, summing to 29 min.", "r²SCAN+U+rVV10 relaxation, 3 runs (12 atoms, 108 k-points, spin-polarised): from 67 s (2 steps) to 12 min (13 steps) on 16 vCPUs, summing to 20 min.", "r²SCAN+U+rVV10 single point with band energies, 2 runs (12 atoms, 256 k-points, spin-polarised): 2.8 min (bands at 27 k-points) and 2.8 min (bands at 219 k-points) on 16 vCPUs (Intel Xeon).", "r²SCAN+U+rVV10 single point with density of states (12 atoms, 48 k-points, 384-point k-mesh for the density of states, spin-polarised): 41 s on 16 vCPUs (AMD EPYC).", "r²SCAN+U+rVV10+SOC single point with density of states (12 atoms, 48 k-points, 384-point k-mesh for the density of states): 10 min on 16 vCPUs (AMD EPYC).", "Together these used 19 vCPU-hours."]}}